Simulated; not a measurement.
{"series": "dissociative adsorption, as the site's atoms change (reaction: Si₃H₈(g) → SiH(SiH₃)₂* + H*; crystal: Si; face: (001)-2×1; cover of the other sites: H; site: the two atoms of one dimer)", "what_changes": "the site's atoms", "about": "These values are gathered from the members' own records, and the series may have further members that aren't given here. A pair of members is compared in the methods that have both. The methods disagree on it if two put it in opposite orders, each by more than any stated margin, and it's otherwise too close to tell if one is within that margin. Signs are counted likewise. A percentage is null where the mean size is within the margin. Agreement between methods doesn't show that they're right.", "quantities": [{"quantity": "the barrier from the lowest earlier minimum on the surface to the saddle, in eV", "methods_and_checks": [{"for": ["at the two atoms of one dimer (bare Ge and bare Ge)", "at the two atoms of one dimer (bare Si and bare Ge)"], "about": "Plane-wave PAW DFT on slabs in the DFT code, with no zero-point terms. A learned potential proposed the structures, r²SCAN+rVV10 converged them, and any other method is a single point on those. This sort of step missed our check against measurements. Against 3 measured activation energies of hydrides' and HCl's sticking on Si(001) and Ge(001), with zero-point terms added and the lowest of our mechanisms for each, r²SCAN+rVV10 was off by 0.33 eV on average (98% of their mean size), and too low in each. On the same structures the error was 0.26 eV (77%) in HSE06-D3(BJ), 0.21 eV (62%) in rev-vdW-DF2, 0.19 eV (57%) in RPBE. An apparent activation energy of sticking is only a rough measure of the saddle's energy from the gas. RPBE has no dispersion term, so can put a state that dispersion binds, as it does a large adsorbed molecule, far too high. The methods' agreement is therefore also counted without it."}, {"for": ["at the two atoms of one dimer (bare Si and bare Si)"], "about": "Plane-wave PAW DFT on slabs in the DFT code, with no zero-point terms. A learned potential proposed the structures, r²SCAN+rVV10 converged them, and any other method is a single point on those. This sort of step missed our check against measurements. Against 3 measured activation energies of hydrides' and HCl's sticking on Si(001) and Ge(001), with zero-point terms added and the lowest of our mechanisms for each, r²SCAN+rVV10 was off by 0.33 eV on average (98% of their mean size), and too low in each. On the same structures the error was 0.26 eV (77%) in HSE06-D3(BJ), 0.21 eV (62%) in rev-vdW-DF2, 0.19 eV (57%) in RPBE. An apparent activation energy of sticking is only a rough measure of the saddle's energy from the gas. RPBE has no dispersion term, so can put a state that dispersion binds, as it does a large adsorbed molecule, far too high. The methods' agreement is therefore also counted without it. A value “on a cluster” is a hybrid's on the slab, corrected to the named method on a cluster that is cut from it, and so isn't independent of that hybrid's."}], "members": [{"member": "at the two atoms of one dimer (bare Ge and bare Ge)", "r²SCAN+rVV10": 0.44, "HSE06-D3(BJ)": 0.49, "rev-vdW-DF2": 0.51, "RPBE": 0.48, "ωB97M-V": 0.66}, {"member": "at the two atoms of one dimer (bare Si and bare Ge)", "r²SCAN+rVV10": 0.29, "HSE06-D3(BJ)": 0.34, "rev-vdW-DF2": 0.34, "RPBE": 0.27, "ωB97M-V": 0.48}, {"member": "at the two atoms of one dimer (bare Si and bare Si)", "r²SCAN+rVV10": 0.25, "CCSD(T) on a cluster": 0.36, "HSE06-D3(BJ)": 0.31, "rev-vdW-DF2": 0.27, "RPBE": 0.17, "ωB97M-V on a cluster": 0.41}], "agreement": {"margin": 0.03, "all methods but RPBE and CCSD(T) on a cluster and ωB97M-V on a cluster": {"on_each_member's_sign": {"agree": 3, "disagree": 0}, "on_each_pair's_order": {"agree": 2, "disagree": 0, "too_close_to_tell": 1}}, "all methods": {"on_each_member's_sign": {"agree": 3, "disagree": 0}, "on_each_pair's_order": {"agree": 2, "disagree": 0, "too_close_to_tell": 1}}, "HSE06-D3(BJ) against r²SCAN+rVV10": {"on_each_member's_sign": {"agree": 3, "disagree": 0}, "on_each_pair's_order": {"agree": 2, "disagree": 0, "too_close_to_tell": 1}, "mean_difference": 0.0533, "mean_absolute_difference_as_percent_of_the_mean_size": 16.3, "mean_absolute_difference_in_changes_between_members_as_percent_of_their_mean_size": 5.3}, "rev-vdW-DF2 against r²SCAN+rVV10": {"on_each_member's_sign": {"agree": 3, "disagree": 0}, "on_each_pair's_order": {"agree": 3, "disagree": 0}, "mean_difference": 0.0467, "mean_absolute_difference_as_percent_of_the_mean_size": 14.3, "mean_absolute_difference_in_changes_between_members_as_percent_of_their_mean_size": 26.3}, "ωB97M-V against r²SCAN+rVV10": {"on_each_member's_sign": {"agree": 2, "disagree": 0}, "on_each_pair's_order": {"agree": 1, "disagree": 0}, "mean_difference": 0.205, "mean_absolute_difference_as_percent_of_the_mean_size": 56.2, "mean_absolute_difference_in_changes_between_members_as_percent_of_their_mean_size": 20.0}, "RPBE against r²SCAN+rVV10": {"on_each_member's_sign": {"agree": 3, "disagree": 0}, "on_each_pair's_order": {"agree": 3, "disagree": 0}, "mean_difference": -0.02, "mean_absolute_difference_as_percent_of_the_mean_size": 14.3, "mean_absolute_difference_in_changes_between_members_as_percent_of_their_mean_size": 63.2}}}, {"quantity": "the largest rise on the whole way from the reactants to the products, any desorption included, in eV", "methods_and_checks": [{"for": ["at the two atoms of one dimer (bare Ge and bare Ge)", "at the two atoms of one dimer (bare Si and bare Ge)"], "about": "Plane-wave PAW DFT on slabs in the DFT code, with no zero-point terms. A learned potential proposed the structures, r²SCAN+rVV10 converged them, and any other method is a single point on those. This sort of step missed our check against measurements. Against 3 measured activation energies of hydrides' and HCl's sticking on Si(001) and Ge(001), with zero-point terms added and the lowest of our mechanisms for each, r²SCAN+rVV10 was off by 0.33 eV on average (98% of their mean size), and too low in each. On the same structures the error was 0.26 eV (77%) in HSE06-D3(BJ), 0.21 eV (62%) in rev-vdW-DF2, 0.19 eV (57%) in RPBE. An apparent activation energy of sticking is only a rough measure of the saddle's energy from the gas. RPBE has no dispersion term, so can put a state that dispersion binds, as it does a large adsorbed molecule, far too high. The methods' agreement is therefore also counted without it."}, {"for": ["at the two atoms of one dimer (bare Si and bare Si)"], "about": "Plane-wave PAW DFT on slabs in the DFT code, with no zero-point terms. A learned potential proposed the structures, r²SCAN+rVV10 converged them, and any other method is a single point on those. This sort of step missed our check against measurements. Against 3 measured activation energies of hydrides' and HCl's sticking on Si(001) and Ge(001), with zero-point terms added and the lowest of our mechanisms for each, r²SCAN+rVV10 was off by 0.33 eV on average (98% of their mean size), and too low in each. On the same structures the error was 0.26 eV (77%) in HSE06-D3(BJ), 0.21 eV (62%) in rev-vdW-DF2, 0.19 eV (57%) in RPBE. An apparent activation energy of sticking is only a rough measure of the saddle's energy from the gas. RPBE has no dispersion term, so can put a state that dispersion binds, as it does a large adsorbed molecule, far too high. The methods' agreement is therefore also counted without it. A value “on a cluster” is a hybrid's on the slab, corrected to the named method on a cluster that is cut from it, and so isn't independent of that hybrid's."}], "members": [{"member": "at the two atoms of one dimer (bare Ge and bare Ge)", "r²SCAN+rVV10": 0.44, "HSE06-D3(BJ)": 0.49, "rev-vdW-DF2": 0.51, "RPBE": 0.65, "ωB97M-V": 0.66}, {"member": "at the two atoms of one dimer (bare Si and bare Ge)", "r²SCAN+rVV10": 0.29, "HSE06-D3(BJ)": 0.34, "rev-vdW-DF2": 0.34, "RPBE": 0.41, "ωB97M-V": 0.48}, {"member": "at the two atoms of one dimer (bare Si and bare Si)", "r²SCAN+rVV10": 0.25, "CCSD(T) on a cluster": 0.36, "HSE06-D3(BJ)": 0.31, "rev-vdW-DF2": 0.27, "RPBE": 0.36, "ωB97M-V on a cluster": 0.41}], "agreement": {"margin": 0.03, "all methods but RPBE and CCSD(T) on a cluster and ωB97M-V on a cluster": {"on_each_member's_sign": {"agree": 3, "disagree": 0}, "on_each_pair's_order": {"agree": 2, "disagree": 0, "too_close_to_tell": 1}}, "all methods": {"on_each_member's_sign": {"agree": 3, "disagree": 0}, "on_each_pair's_order": {"agree": 2, "disagree": 0, "too_close_to_tell": 1}}, "HSE06-D3(BJ) against r²SCAN+rVV10": {"on_each_member's_sign": {"agree": 3, "disagree": 0}, "on_each_pair's_order": {"agree": 2, "disagree": 0, "too_close_to_tell": 1}, "mean_difference": 0.0533, "mean_absolute_difference_as_percent_of_the_mean_size": 16.3, "mean_absolute_difference_in_changes_between_members_as_percent_of_their_mean_size": 5.3}, "rev-vdW-DF2 against r²SCAN+rVV10": {"on_each_member's_sign": {"agree": 3, "disagree": 0}, "on_each_pair's_order": {"agree": 3, "disagree": 0}, "mean_difference": 0.0467, "mean_absolute_difference_as_percent_of_the_mean_size": 14.3, "mean_absolute_difference_in_changes_between_members_as_percent_of_their_mean_size": 26.3}, "ωB97M-V against r²SCAN+rVV10": {"on_each_member's_sign": {"agree": 2, "disagree": 0}, "on_each_pair's_order": {"agree": 1, "disagree": 0}, "mean_difference": 0.205, "mean_absolute_difference_as_percent_of_the_mean_size": 56.2, "mean_absolute_difference_in_changes_between_members_as_percent_of_their_mean_size": 20.0}, "RPBE against r²SCAN+rVV10": {"on_each_member's_sign": {"agree": 3, "disagree": 0}, "on_each_pair's_order": {"agree": 3, "disagree": 0}, "mean_difference": 0.147, "mean_absolute_difference_as_percent_of_the_mean_size": 44.9, "mean_absolute_difference_in_changes_between_members_as_percent_of_their_mean_size": 52.6}}}, {"quantity": "the saddle's energy from the gas, in eV", "methods_and_checks": [{"for": ["at the two atoms of one dimer (bare Ge and bare Ge)", "at the two atoms of one dimer (bare Si and bare Ge)"], "about": "Plane-wave PAW DFT on slabs in the DFT code, with no zero-point terms. A learned potential proposed the structures, r²SCAN+rVV10 converged them, and any other method is a single point on those. This sort of step missed our check against measurements. Against 3 measured activation energies of hydrides' and HCl's sticking on Si(001) and Ge(001), with zero-point terms added and the lowest of our mechanisms for each, r²SCAN+rVV10 was off by 0.33 eV on average (98% of their mean size), and too low in each. On the same structures the error was 0.26 eV (77%) in HSE06-D3(BJ), 0.21 eV (62%) in rev-vdW-DF2, 0.19 eV (57%) in RPBE. An apparent activation energy of sticking is only a rough measure of the saddle's energy from the gas. RPBE has no dispersion term, so can put a state that dispersion binds, as it does a large adsorbed molecule, far too high. The methods' agreement is therefore also counted without it."}, {"for": ["at the two atoms of one dimer (bare Si and bare Si)"], "about": "Plane-wave PAW DFT on slabs in the DFT code, with no zero-point terms. A learned potential proposed the structures, r²SCAN+rVV10 converged them, and any other method is a single point on those. This sort of step missed our check against measurements. Against 3 measured activation energies of hydrides' and HCl's sticking on Si(001) and Ge(001), with zero-point terms added and the lowest of our mechanisms for each, r²SCAN+rVV10 was off by 0.33 eV on average (98% of their mean size), and too low in each. On the same structures the error was 0.26 eV (77%) in HSE06-D3(BJ), 0.21 eV (62%) in rev-vdW-DF2, 0.19 eV (57%) in RPBE. An apparent activation energy of sticking is only a rough measure of the saddle's energy from the gas. RPBE has no dispersion term, so can put a state that dispersion binds, as it does a large adsorbed molecule, far too high. The methods' agreement is therefore also counted without it. A value “on a cluster” is a hybrid's on the slab, corrected to the named method on a cluster that is cut from it, and so isn't independent of that hybrid's."}], "members": [{"member": "at the two atoms of one dimer (bare Ge and bare Ge)", "r²SCAN+rVV10": -0.09, "HSE06-D3(BJ)": -0.25, "rev-vdW-DF2": 0.0, "RPBE": 0.65, "ωB97M-V": 0.0}, {"member": "at the two atoms of one dimer (bare Si and bare Ge)", "r²SCAN+rVV10": -0.33, "HSE06-D3(BJ)": -0.5, "rev-vdW-DF2": -0.25, "RPBE": 0.41, "ωB97M-V": -0.28}, {"member": "at the two atoms of one dimer (bare Si and bare Si)", "r²SCAN+rVV10": -0.35, "CCSD(T) on a cluster": -0.28, "HSE06-D3(BJ)": -0.58, "rev-vdW-DF2": -0.31, "RPBE": 0.36, "ωB97M-V on a cluster": -0.36}], "agreement": {"margin": 0.03, "all methods but RPBE and CCSD(T) on a cluster and ωB97M-V on a cluster": {"on_each_member's_sign": {"agree": 2, "disagree": 0, "too_close_to_tell": 1}, "on_each_pair's_order": {"agree": 2, "disagree": 0, "too_close_to_tell": 1}}, "all methods": {"on_each_member's_sign": {"agree": 0, "disagree": 3}, "on_each_pair's_order": {"agree": 2, "disagree": 0, "too_close_to_tell": 1}}, "HSE06-D3(BJ) against r²SCAN+rVV10": {"on_each_member's_sign": {"agree": 3, "disagree": 0}, "on_each_pair's_order": {"agree": 2, "disagree": 0, "too_close_to_tell": 1}, "mean_difference": -0.187, "mean_absolute_difference_as_percent_of_the_mean_size": 72.7, "mean_absolute_difference_in_changes_between_members_as_percent_of_their_mean_size": 26.9}, "rev-vdW-DF2 against r²SCAN+rVV10": {"on_each_member's_sign": {"agree": 2, "disagree": 0, "too_close_to_tell": 1}, "on_each_pair's_order": {"agree": 2, "disagree": 0, "too_close_to_tell": 1}, "mean_difference": 0.07, "mean_absolute_difference_as_percent_of_the_mean_size": 27.3, "mean_absolute_difference_in_changes_between_members_as_percent_of_their_mean_size": 19.2}, "ωB97M-V against r²SCAN+rVV10": {"on_each_member's_sign": {"agree": 1, "disagree": 0, "too_close_to_tell": 1}, "on_each_pair's_order": {"agree": 1, "disagree": 0}, "mean_difference": 0.07, "mean_absolute_difference_as_percent_of_the_mean_size": 33.3, "mean_absolute_difference_in_changes_between_members_as_percent_of_their_mean_size": 16.7}, "RPBE against r²SCAN+rVV10": {"on_each_member's_sign": {"agree": 0, "disagree": 3}, "on_each_pair's_order": {"agree": 2, "disagree": 0, "too_close_to_tell": 1}, "mean_difference": 0.73, "mean_absolute_difference_as_percent_of_the_mean_size": 284.4, "mean_absolute_difference_in_changes_between_members_as_percent_of_their_mean_size": 11.5}}}, {"quantity": "the adsorption energy, in eV", "methods_and_checks": [{"for": ["at the two atoms of one dimer (bare Ge and bare Ge)", "at the two atoms of one dimer (bare Si and bare Ge)"], "about": "Plane-wave PAW DFT on slabs in the DFT code, with no zero-point terms. A learned potential proposed the structures, r²SCAN+rVV10 converged them, and any other method is a single point on those. This sort of step missed our check against measurements. Against 3 measured activation energies of hydrides' and HCl's sticking on Si(001) and Ge(001), with zero-point terms added and the lowest of our mechanisms for each, r²SCAN+rVV10 was off by 0.33 eV on average (98% of their mean size), and too low in each. On the same structures the error was 0.26 eV (77%) in HSE06-D3(BJ), 0.21 eV (62%) in rev-vdW-DF2, 0.19 eV (57%) in RPBE. An apparent activation energy of sticking is only a rough measure of the saddle's energy from the gas. RPBE has no dispersion term, so can put a state that dispersion binds, as it does a large adsorbed molecule, far too high. The methods' agreement is therefore also counted without it."}, {"for": ["at the two atoms of one dimer (bare Si and bare Si)"], "about": "Plane-wave PAW DFT on slabs in the DFT code, with no zero-point terms. A learned potential proposed the structures, r²SCAN+rVV10 converged them, and any other method is a single point on those. This sort of step missed our check against measurements. Against 3 measured activation energies of hydrides' and HCl's sticking on Si(001) and Ge(001), with zero-point terms added and the lowest of our mechanisms for each, r²SCAN+rVV10 was off by 0.33 eV on average (98% of their mean size), and too low in each. On the same structures the error was 0.26 eV (77%) in HSE06-D3(BJ), 0.21 eV (62%) in rev-vdW-DF2, 0.19 eV (57%) in RPBE. An apparent activation energy of sticking is only a rough measure of the saddle's energy from the gas. RPBE has no dispersion term, so can put a state that dispersion binds, as it does a large adsorbed molecule, far too high. The methods' agreement is therefore also counted without it. A value “on a cluster” is a hybrid's on the slab, corrected to the named method on a cluster that is cut from it, and so isn't independent of that hybrid's."}], "members": [{"member": "at the two atoms of one dimer (bare Ge and bare Ge)", "r²SCAN+rVV10": -0.53, "HSE06-D3(BJ)": -0.74, "rev-vdW-DF2": -0.51, "RPBE": 0.17, "ωB97M-V": -0.66}, {"member": "at the two atoms of one dimer (bare Si and bare Ge)", "r²SCAN+rVV10": -0.62, "HSE06-D3(BJ)": -0.84, "rev-vdW-DF2": -0.6, "RPBE": 0.14, "ωB97M-V": -0.76}, {"member": "at the two atoms of one dimer (bare Si and bare Si)", "r²SCAN+rVV10": -0.6, "CCSD(T) on a cluster": -0.64, "HSE06-D3(BJ)": -0.89, "rev-vdW-DF2": -0.58, "RPBE": 0.19, "ωB97M-V on a cluster": -0.77}], "agreement": {"margin": 0.03, "all methods but RPBE and CCSD(T) on a cluster and ωB97M-V on a cluster": {"on_each_member's_sign": {"agree": 3, "disagree": 0}, "on_each_pair's_order": {"agree": 2, "disagree": 0, "too_close_to_tell": 1}}, "all methods": {"on_each_member's_sign": {"agree": 0, "disagree": 3}, "on_each_pair's_order": {"agree": 0, "disagree": 1, "too_close_to_tell": 2}}, "HSE06-D3(BJ) against r²SCAN+rVV10": {"on_each_member's_sign": {"agree": 3, "disagree": 0}, "on_each_pair's_order": {"agree": 2, "disagree": 0, "too_close_to_tell": 1}, "mean_difference": -0.24, "mean_absolute_difference_as_percent_of_the_mean_size": 41.1, "mean_absolute_difference_in_changes_between_members_as_percent_of_their_mean_size": 88.9}, "rev-vdW-DF2 against r²SCAN+rVV10": {"on_each_member's_sign": {"agree": 3, "disagree": 0}, "on_each_pair's_order": {"agree": 2, "disagree": 0, "too_close_to_tell": 1}, "mean_difference": 0.02, "mean_absolute_difference_as_percent_of_the_mean_size": 3.4, "mean_absolute_difference_in_changes_between_members_as_percent_of_their_mean_size": 0.0}, "ωB97M-V against r²SCAN+rVV10": {"on_each_member's_sign": {"agree": 2, "disagree": 0}, "on_each_pair's_order": {"agree": 1, "disagree": 0}, "mean_difference": -0.135, "mean_absolute_difference_as_percent_of_the_mean_size": 23.5, "mean_absolute_difference_in_changes_between_members_as_percent_of_their_mean_size": 11.1}, "RPBE against r²SCAN+rVV10": {"on_each_member's_sign": {"agree": 0, "disagree": 3}, "on_each_pair's_order": {"agree": 0, "disagree": 0, "too_close_to_tell": 3}, "mean_difference": 0.75, "mean_absolute_difference_as_percent_of_the_mean_size": 128.6, "mean_absolute_difference_in_changes_between_members_as_percent_of_their_mean_size": 100.0}}}, {"quantity": "the reaction energy, in eV", "methods_and_checks": [{"for": ["at the two atoms of one dimer (bare Ge and bare Ge)", "at the two atoms of one dimer (bare Si and bare Ge)"], "about": "Plane-wave PAW DFT on slabs in the DFT code, with no zero-point terms. A learned potential proposed the structures, r²SCAN+rVV10 converged them, and any other method is a single point on those. This sort of step missed our check against measurements. Against 3 measured activation energies of hydrides' and HCl's sticking on Si(001) and Ge(001), with zero-point terms added and the lowest of our mechanisms for each, r²SCAN+rVV10 was off by 0.33 eV on average (98% of their mean size), and too low in each. On the same structures the error was 0.26 eV (77%) in HSE06-D3(BJ), 0.21 eV (62%) in rev-vdW-DF2, 0.19 eV (57%) in RPBE. An apparent activation energy of sticking is only a rough measure of the saddle's energy from the gas. RPBE has no dispersion term, so can put a state that dispersion binds, as it does a large adsorbed molecule, far too high. The methods' agreement is therefore also counted without it."}, {"for": ["at the two atoms of one dimer (bare Si and bare Si)"], "about": "Plane-wave PAW DFT on slabs in the DFT code, with no zero-point terms. A learned potential proposed the structures, r²SCAN+rVV10 converged them, and any other method is a single point on those. This sort of step missed our check against measurements. Against 3 measured activation energies of hydrides' and HCl's sticking on Si(001) and Ge(001), with zero-point terms added and the lowest of our mechanisms for each, r²SCAN+rVV10 was off by 0.33 eV on average (98% of their mean size), and too low in each. On the same structures the error was 0.26 eV (77%) in HSE06-D3(BJ), 0.21 eV (62%) in rev-vdW-DF2, 0.19 eV (57%) in RPBE. An apparent activation energy of sticking is only a rough measure of the saddle's energy from the gas. RPBE has no dispersion term, so can put a state that dispersion binds, as it does a large adsorbed molecule, far too high. The methods' agreement is therefore also counted without it. A value “on a cluster” is a hybrid's on the slab, corrected to the named method on a cluster that is cut from it, and so isn't independent of that hybrid's."}], "members": [{"member": "at the two atoms of one dimer (bare Ge and bare Ge)", "r²SCAN+rVV10": -2.11, "HSE06-D3(BJ)": -2.34, "rev-vdW-DF2": -1.81, "RPBE": -0.98, "ωB97M-V": -2.3}, {"member": "at the two atoms of one dimer (bare Si and bare Ge)", "r²SCAN+rVV10": -2.41, "HSE06-D3(BJ)": -2.64, "rev-vdW-DF2": -2.15, "RPBE": -1.32, "ωB97M-V": -2.61}, {"member": "at the two atoms of one dimer (bare Si and bare Si)", "r²SCAN+rVV10": -2.69, "CCSD(T) on a cluster": -2.78, "HSE06-D3(BJ)": -2.91, "rev-vdW-DF2": -2.49, "RPBE": -1.7, "ωB97M-V on a cluster": -2.81}], "agreement": {"margin": 0.03, "all methods but RPBE and CCSD(T) on a cluster and ωB97M-V on a cluster": {"on_each_member's_sign": {"agree": 3, "disagree": 0}, "on_each_pair's_order": {"agree": 3, "disagree": 0}}, "all methods": {"on_each_member's_sign": {"agree": 3, "disagree": 0}, "on_each_pair's_order": {"agree": 3, "disagree": 0}}, "HSE06-D3(BJ) against r²SCAN+rVV10": {"on_each_member's_sign": {"agree": 3, "disagree": 0}, "on_each_pair's_order": {"agree": 3, "disagree": 0}, "mean_difference": -0.227, "mean_absolute_difference_as_percent_of_the_mean_size": 9.4, "mean_absolute_difference_in_changes_between_members_as_percent_of_their_mean_size": 1.7}, "rev-vdW-DF2 against r²SCAN+rVV10": {"on_each_member's_sign": {"agree": 3, "disagree": 0}, "on_each_pair's_order": {"agree": 3, "disagree": 0}, "mean_difference": 0.253, "mean_absolute_difference_as_percent_of_the_mean_size": 10.5, "mean_absolute_difference_in_changes_between_members_as_percent_of_their_mean_size": 17.2}, "ωB97M-V against r²SCAN+rVV10": {"on_each_member's_sign": {"agree": 2, "disagree": 0}, "on_each_pair's_order": {"agree": 1, "disagree": 0}, "mean_difference": -0.195, "mean_absolute_difference_as_percent_of_the_mean_size": 8.6, "mean_absolute_difference_in_changes_between_members_as_percent_of_their_mean_size": 3.3}, "RPBE against r²SCAN+rVV10": {"on_each_member's_sign": {"agree": 3, "disagree": 0}, "on_each_pair's_order": {"agree": 3, "disagree": 0}, "mean_difference": 1.07, "mean_absolute_difference_as_percent_of_the_mean_size": 44.5, "mean_absolute_difference_in_changes_between_members_as_percent_of_their_mean_size": 24.1}}}]}